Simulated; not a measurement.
{"formula": "LaNi5Ga2", "space_group": "Immm", "property": "relaxed structure and formation energy", "method": {"name": "r²SCAN", "program": "dft", "known_error": "On alloys and other crystals with few anions or none in our tests, it missed measured formation enthalpies by 0.05 eV per atom and volumes by 1.5% on average. Its competing phases and elements may have used any of our builds. Put on one zero, their energies agreed within 0.13 meV per atom in nine of ten, but about one magnetic run in fifty ended in another state."}, "notes": ["A learned potential took the relaxation's first steps, and DFT finished it. No distortion of lower symmetry was looked for, except any that an order of spins or orbitals brings, so the crystal may be unstable against one.", "The hull is built from a list of measured and predicted phases of these elements, in the same method. Most of those were relaxed by a learned potential and then loosely by DFT, which in a few left the potential's cell as it was.", "In our tests the cohesive energies of 22 transition metals missed by 0.4 eV per atom on average, and a compound carries its elements' errors in proportion.", "The states at the Fermi level are averaged over about 0.1 eV.", "A label such as Ni1 counts that element's sites, in the structure's order.", "The formation energy is relative to double hcp La, ferromagnetic fcc Ni and α-Ga.", "Our list of phases has no other structure of this formula, so none was compared."], "structure": {"cell": {"a": 3.735, "b": 6.567, "c": 9.495}, "sites": [["La", "2a", 0, 0, 0], ["Ni", "2d", 0.5, 0, 0.5], ["Ni", "8l", 0, 0.1847, 0.3643], ["Ga", "4j", 0.5, 0, 0.2591]], "relaxed_in": "r²SCAN", "before_relaxation": {"source": "a calculated one from the Alexandria database", "space_group": "Immm", "cell": {"a": 3.748, "b": 6.658, "c": 9.591}, "sites": [["La", "2a", 0, 0, 0], ["Ni", "2d", 0.5, 0, 0.5], ["Ni", "8l", 0, 0.1857, 0.3651], ["Ga", "4j", 0.5, 0, 0.2579]]}}, "values": {"formation_energy_eV_per_atom": -0.303, "energy_above_hull_meV_per_atom": 113, "cohesive_energy_eV_per_atom": 4.41, "band_gap_eV": 0.0, "states_at_fermi_level_per_eV_per_atom": 0.53, "unenhanced_sommerfeld_coefficient_mJ_per_K2_per_mol_of_atoms": 1.26, "density_g_per_cm3": 8.15, "volume_Å3_per_atom": 14.56, "magnetic_order": "none", "dimensions_of_bonding": 3, "is_polar": false, "nearest_neighbours_Å": {"Ni–Ga": 2.29, "La–Ni": 3.07}, "neighbours": {"La": "14 Ni (8 at 3.07, 2 at 3.28 and 4 at 3.67 Å), 4 Ga at 3.09 Å and 2 La at 3.74 Å", "Ni1": "2 Ga at 2.29 Å (180° apart), 8 Ni at 2.57 Å and 2 La at 3.28 Å", "Ni2": "3 Ga (1 at 2.38 and 2 at 2.44 Å), 6 Ni (4 at 2.43 to 2.58 and 2 at 2.99 Å) and 2 La at 3.07 Å", "Ga": "7 Ni (1 at 2.29, 2 at 2.38 and 4 at 2.44 Å) and 2 La at 3.09 Å"}, "shortest_distances_of_other_pairs_Å": {"Ga–Ga": 3.74}, "lowest_mixture_of_other_formulas": [{"formula": "LaNi4Ga", "space_group": "Cmmm", "share_of_atoms": 0.656, "formation_energy_eV_per_atom": -0.408, "structure_is_by_analogy": true}, {"formula": "Ni5Ga3", "space_group": "Cmmm", "share_of_atoms": 0.25, "formation_energy_eV_per_atom": -0.359, "structure_is_from": "the Materials Project"}, {"formula": "LaNi2Ga3", "space_group": "Cmcm", "share_of_atoms": 0.094, "formation_energy_eV_per_atom": -0.612, "structure_is_by_analogy": true}], "energy_above_that_mixture_meV_per_atom": 113}, "notes_on_the_results": {"notes": ["No lower state came from starting with parallel spins."]}, "run_times": {"relaxation_and_ground_state": ["The learned potential PET-OMat, first guess at the structure, which DFT may not use (8 atoms): 8 s on 4 vCPUs (Intel Xeon).", "r²SCAN single point, 5 runs (8 atoms): from 12 s (288 k-points, light settings) to 29 s (864 k-points) on 4 vCPUs (Intel Xeon), summing to 98 s.", "r²SCAN relaxation (8 atoms, 320 k-points, 5 steps): 6 s on 16 vCPUs (Intel Xeon).", "r²SCAN single point with band energies (8 atoms, 432 k-points, bands at 300 k-points): 7 s on 16 vCPUs (AMD EPYC).", "Together these used 11 vCPU-minutes."]}}